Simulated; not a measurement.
{"formula": "BaMgFeF7", "space_group": "P2_1/c", "property": "Bader charges", "method": {"name": "r²SCAN+U (U = 2.5 eV on Fe), with Bader's analysis of the density", "program": "our DFT code", "known_error": "In our tests on over 100 crystals, our DFT code's and VASP's mean charges of an element differed by 0.01 e in the median, and by about 0.3 e at most, in perchlorates, where our DFT code's match a calculation with all the electrons."}, "notes": ["Sites are numbered by element in the order of the structure's list, and are given only where an element's atoms differ by 0.05 e or more.", "A Bader charge is not an oxidation state: in a salt it's usually smaller, and in an alloy it also counts how the atoms share the space.", "Our own script averages the atoms' charges, and gives any maximum of the density on a bond between two like atoms of a non-metal or metalloid to those atoms.", "The remaining notes are on the crystal's structure and ground state.", "In our tests on five chlorides and bromides, the gap in r²SCAN with a U was up to 1.5 eV too narrow. We have tested no fluoride, whose gap may be several eV too narrow.", "r²SCAN+U can choose the wrong magnetic order, or give one to a crystal that really has none."], "caution": "The crystal's structure or ground state is in some doubt; see the notes after the results.", "values": {"mean_charges_e": {"Ba": 1.77, "Mg": 1.79, "Fe": 2.14, "F": -0.81}, "charges_of_unlike_sites_e": {"F1": -0.82, "F2": -0.86, "F3": -0.8, "F4": -0.82, "F5": -0.81, "F6": -0.76, "F7": -0.83}, "mean_basin_volumes_Å3": {"Ba": 23.4, "Mg": 4.5, "Fe": 7.2, "F": 13.6}}, "structure": {"cell": {"a": 5.545, "b": 9.861, "c": 9.566, "beta": 92.94}, "sites": [["Ba", "4e", 0.2369, 0.1791, 0.0009], ["Mg", "4e", 0.1982, 0.6063, 0.8098], ["Fe", "4e", 0.3051, 0.6093, 0.187], ["F", "4e", 0.0288, 0.7151, 0.2488], ["F", "4e", 0.1134, 0.5405, 0.6275], ["F", "4e", 0.1254, 0.0491, 0.6299], ["F", "4e", 0.2462, 0.6898, 0.0002], ["F", "4e", 0.3831, 0.053, 0.3739], ["F", "4e", 0.3871, 0.5426, 0.3679], ["F", "4e", 0.4762, 0.7193, 0.7475]], "relaxed_in": "r²SCAN+U (U = 2.5 eV on Fe)", "starting_structure": "a calculated one from the Materials Project"}, "ground_state": {"method": "r²SCAN+U", "program": "our DFT code", "energy_above_hull_meV_per_atom": 3, "magnetic_order": "antiferromagnetic", "kind_of_order_is_decided_in_this_method": false}, "notes_on_the_results": {"notes": ["The remaining notes are on the crystal's structure and ground state.", "The magnetic order is undecided, since the lowest states are too close to rank with confidence.", "The gap depends on the order: in r²SCAN+U and on the same k-points, another state, with a net moment of 2.5 μB per formula unit, has a gap that is 0.07 eV narrower."]}, "run_times": {"this_property": ["Our DFT code, r²SCAN+U single point with Bader charges (40 atoms, 84 k-points, spin-polarised): 2.5 min on 16 vCPUs (AMD EPYC)."]}}